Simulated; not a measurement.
{"formula": "Na2AlOsO6", "space_group": "Fm-3m", "property": "relaxed structure and formation energy", "method": {"name": "r²SCAN", "program": "dft", "known_error": "On oxides and halides in our tests, it missed measured formation enthalpies by 0.07 eV per atom and volumes by 1% on average. Its competing phases and elements may have used any of our builds. Put on one zero, their energies agreed within 0.13 meV per atom in nine of ten, but about one magnetic run in fifty ended in another state."}, "notes": ["A learned potential took the relaxation's first steps, and DFT finished it. No distortion of lower symmetry was looked for, except any that an order of spins or orbitals brings, so the crystal may be unstable against one.", "The values with spin–orbit coupling rest on a further run, with no atom moved and the spins started along c. All the others leave it out.", "The hull is built from a list of measured and predicted phases of these elements, in the same method. Most of those were relaxed by a learned potential and then loosely by DFT, which in a few left the potential's cell as it was.", "In our tests the cohesive energies of 22 transition metals missed by 0.4 eV per atom on average, and a compound carries its elements' errors in proportion.", "The states at the Fermi level are averaged over about 0.1 eV.", "The formation energy is relative to bcc Na, fcc Al, hcp Os and O₂ molecules.", "Our list of phases has no other structure of this formula, so none was compared.", "Without a U, r²SCAN can turn an insulating oxide or halide with moments into a metal.", "r²SCAN can give a metal moments that are too large, or that the real one lacks, and can choose the wrong order."], "caution": "Some of these results are doubtful; see the notes after them.", "values": {"formation_energy_eV_per_atom": -1.898, "energy_above_hull_meV_per_atom": 37, "cohesive_energy_eV_per_atom": 4.99, "band_gap_eV": 0.0, "states_at_fermi_level_per_eV_per_atom": 0.27, "unenhanced_sommerfeld_coefficient_mJ_per_K2_per_mol_of_atoms": 0.63, "density_g_per_cm3": 5.71, "volume_Å3_per_atom": 10.45, "magnetic_order": "antiferromagnetic", "kind_of_order_is_decided_in_this_method": true, "net_moment_μB_per_formula_unit": 0.0, "formation_energy_with_spin_orbit_eV_per_atom": -1.902, "band_gap_with_spin_orbit_eV": 0.0, "states_at_fermi_level_with_spin_orbit_per_eV_per_atom": 0.35, "dimensions_of_bonding": 3, "is_polar": false, "nearest_neighbours_Å": {"Al–O": 1.87, "Os–O": 1.87, "Na–O": 2.64}, "neighbours": {"Na": "12 O at 2.64 Å [NaO₁₂ cuboctahedron]", "Al": "6 O at 1.87 Å [AlO₆ octahedron]", "Os": "6 O at 1.87 Å [OsO₆ octahedron]", "O": "1 Os at 1.87 Å, 1 Al at 1.87 Å (Os–O–Al 180°) and 4 Na at 2.64 Å"}, "shortest_distances_of_other_pairs_Å": {"Na–Al": 3.24, "Na–Os": 3.24, "Na–Na": 3.74, "Al–Os": 3.74}, "lowest_mixture_of_other_formulas": [{"formula": "NaOsO4", "space_group": "I4_1/a", "share_of_atoms": 0.6, "formation_energy_eV_per_atom": -1.349, "structure_is_by_analogy": true}, {"formula": "NaAlO2", "space_group": "Pna2_1", "share_of_atoms": 0.4, "formation_energy_eV_per_atom": -2.814, "structure_is_from": "the Materials Project"}], "energy_above_that_mixture_meV_per_atom": 37}, "structure": {"cell": {"a": 7.476}, "sites": [["Na", "8c", 0.25, 0.25, 0.25], ["Al", "4a", 0, 0, 0], ["Os", "4b", 0.5, 0.5, 0.5], ["O", "24e", 0.2502, 0, 0]], "relaxed_in": "r²SCAN", "before_relaxation": {"source": "a calculated one from the Open Quantum Materials Database", "space_group": "Fm-3m", "cell": {"a": 7.493}, "sites": [["Na", "8c", 0.25, 0.25, 0.25], ["Al", "4a", 0, 0, 0], ["Os", "4b", 0.5, 0.5, 0.5], ["O", "24e", 0.2488, 0, 0]]}}, "notes_on_the_results": {"notes": ["Through its 12 O, Na shares faces with 6 Na, 4 Al and 4 Os, and corners with 12 Na. Through its 6 O, Al shares faces with 8 Na, and corners with 6 Os. Through its 6 O, Os shares faces with 8 Na, and corners with 6 Al.", "Its electrons could fill whole bands, but these overlap the next by at least 0.75 eV.", "The moments vanish in a run with spin–orbit coupling, so the magnetic order that is given may exist only without it."]}, "run_times": {"relaxation_and_ground_state": ["The learned potential PET-MAD, first guess at the structure, which DFT may not use (10 atoms): 13 s on 4 vCPUs (AMD EPYC).", "r²SCAN single point, 13 runs: from 6 s (10 atoms, 7×7×7 k-mesh, light settings) to 27 s (10 atoms, 1,024 k-points, spin-polarised) on 4 vCPUs (Intel Xeon), summing to 2.7 min.", "r²SCAN single point, 5 runs (20 atoms, spin-polarised): from 5 s (108 k-points, light settings) to 10 s (256 k-points, light settings) on 16 vCPUs, summing to 40 s.", "r²SCAN relaxation, 2 runs (10 atoms, 7×7×7 k-mesh, spin-polarised): 8 s (5 steps) and 11 s (6 steps) on 16 vCPUs (Intel Xeon).", "r²SCAN single point with band energies (20 atoms, 512 k-points, bands at 150 k-points, spin-polarised): 34 s on 16 vCPUs (Intel Xeon).", "r²SCAN single point with density of states (20 atoms, 108 k-points, 864-point k-mesh for the density of states, spin-polarised): 16 s on 16 vCPUs (Intel Xeon).", "r²SCAN+SOC single point with density of states, 2 runs (20 atoms, 108 k-points, 864-point k-mesh for the density of states): 2.6 min each on 16 vCPUs (Intel Xeon).", "r²SCAN+SOC single point with density of states (20 atoms, 108 k-points, 864-point k-mesh for the density of states): 9.3 min on 32 vCPUs (Intel Xeon).", "Together these used 7.0 vCPU-hours."]}}